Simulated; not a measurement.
{"material": "amorphous SiO₂/largely crystalline HfO₂ with an oxide layer of 75% La and 25% Hg", "family": "dipole layers between amorphous silica and largely crystalline hafnia", "design": {"dopant": "La", "codopant": "Hg", "share": 25}, "added_cations_1e14_per_cm2": {"Hg": 1.81, "La": 5.44}, "method": "Learned potentials made this structure. NEP89 quenched the two films, and PET-MAD relaxed them, and then, with every mass set to 25 u, melted the middle of the stack at 5000 K, held it at 3200 K for 4.5 ps, cooled it to 1400 K in 9 ps and then to 100 K, and relaxed it. r²SCAN at 500 eV (PAW, Γ point, dipole correction) then relaxed it for up to 12 steps, towards 0.12 eV/Å. Atoms tagged 0 stayed where the potentials put them, and those tagged 2 moved as one body. The undoped stacks' and crystalline oxides' values were calculated beforehand in the DFT code, with the same PAW files. A threshold shift is the vacuum step of a blank, which is the same stack with a layer of HfO₂, less this stack's.", "check_against_measurements": "This method missed its check: for six elements, differences between mean shifts were 0.32 V off, where 0.25 was allowed and predicting no change gives 0.44. That supports a large change's direction, and not its size. The other quantities are unchecked. No measured shift was compared for Hg.", "limits": "There is no silicon channel, gate metal or fixed charge, and the layer was put at the interface by hand. The potentials have no explicit long-range electrostatics. PET-MAD's energies favour large dipoles more than r²SCAN's do, so it probably exaggerates differences between layers. The slab's free faces can set its gap. The melt's height is fixed by an assumed volume for each oxide, which the added thickness mostly repeats.", "note": "This is one small glass. Its step scatters from glass to glass by 0.6 to 1.2 V, depending on the layer, so only the mean of many is a prediction. A state's shares are as the DFT code divides it among the atoms, and another division would give other shares.", "zero_of_the_shifts": "The blank only adds HfO₂ to HfO₂, which should shift nothing, yet its vacuum step lies 0.26 ± 0.05 V from that of the stack with no layer, for an unknown cause. So the zero of these shifts is unsure by about that much, and those from the blank were mostly more negative than the measured ones.", "threshold_shift_of_all_cells_V": {"mean": -0.756, "standard_error": 0.068, "cells": 102, "mean_from_the_stack_with_no_layer": -0.483}, "r2SCAN": {"vacuum_step_hafnia_less_silica_eV": -0.889, "slab_gap_eV": 3.282, "highest_filled_state_shares": {"O": 0.89, "Si": 0.0, "Hf": 0.02, "La": 0.08, "Hg": 0.0}, "lowest_empty_state_shares": {"O": 0.53, "Si": 0.07, "Hf": 0.0, "La": 0.03, "Hg": 0.37}, "threshold_shift_V": -1.056, "largest_force_left_eV_per_angstrom": 0.111, "dopants": {"Hg": {"effective_coordination_number": 2.27, "oxygen_bond_angstrom": 2.055, "share_of_its_oxygens_on_Si": 0.75, "share_of_its_oxygens_on_Hf": 0.0}, "La": {"effective_coordination_number": 5.35, "oxygen_bond_angstrom": 2.391, "share_of_its_oxygens_on_Si": 0.26, "share_of_its_oxygens_on_Hf": 0.74}}, "Si_O_Si_bridges": 43, "oxygens_on_one_Si": 10, "O_O_bonds": 0}, "structure_from_the_learned_potentials": {"cell_angstrom": [10.5, 10.5, 30.0], "elements": "O O O O O Si Si O Si Si Si Si O O O O O O Si O O O Si O Si Si O Si Si O O O O O O Si O O O O Si O O O O Si Si Si O O O Si Si Si O O O O O O O Si O O O Si O O Si Si O O Hf Hf O Hf Hf O Hf O O O O O Hf O O O O Hf O O Hf Hf Hf Hf Hf O Hf O O Hf Hf O O O O O O O O Hf O O Hf O Hf O O O O O Hf O O Hf O O O O O Hf O O O O Hf O Hf O O O Hf O O O O La La O Hg O O La O La O La La Hg O O O", "tags": "1110001010101101001111000100110001011100111010110101001111011100011100002121211222111211111221211111222121112222222222212111111221222111211212221111111111111111111", "positions_angstrom": [[7.429, 0.389, 10.353], [1.265, 7.877, 9.929], [9.196, 8.766, 13.006], [3.056, 2.138, 5.533], [9.836, 2.84, 7.826], [6.588, 8.017, 8.783], [9.197, 7.267, 12.416], [6.633, 6.939, 7.579], [2.779, 8.226, 9.534], [5.746, 5.693, 7.091], [5.489, 3.401, 11.578], [9.728, 3.36, 6.272], [9.892, 10.052, 10.666], [3.7, 9.236, 13.205], [7.892, 8.933, 8.628], [0.613, 1.433, 12.461], [4.562, 0.267, 6.701], [6.863, 2.815, 7.766], [6.335, 6.473, 11.69], [6.364, 6.049, 15.997], [6.495, 2.247, 12.194], [6.461, 7.297, 10.272], [1.737, 2.535, 6.367], [1.404, 1.349, 7.443], [3.181, 6.99, 6.946], [0.492, 6.469, 10.147], [0.522, 5.616, 8.775], [4.098, 9.515, 7.567], [8.225, 9.724, 13.965], [3.999, 7.537, 15.039], [2.936, 9.624, 8.719], [5.341, 8.984, 8.456], [10.031, 4.957, 6.397], [9.044, 0.319, 14.809], [1.696, 6.51, 6.545], [0.654, 0.54, 11.111], [3.734, 8.379, 10.824], [2.444, 6.888, 13.086], [3.284, 7.019, 8.581], [5.412, 4.876, 8.452], [3.646, 9.775, 11.657], [0.676, 1.632, 9.892], [6.195, 4.864, 11.513], [1.871, 3.975, 7.136], [4.097, 3.539, 12.352], [6.883, 3.196, 6.171], [1.269, 5.804, 12.865], [4.741, 2.53, 16.87], [3.531, 8.483, 6.444], [2.172, 10.349, 11.245], [0.426, 2.668, 5.411], [3.86, 7.585, 13.458], [5.512, 3.273, 8.566], [0.095, 1.511, 8.399], [9.597, 6.979, 10.842], [7.712, 6.629, 12.568], [1.198, 5.514, 11.263], [10.331, 6.481, 13.323], [6.562, 4.777, 6.042], [4.938, 0.23, 11.423], [7.384, 10.084, 19.069], [8.647, 10.144, 9.522], [9.449, 0.382, 8.301], [4.343, 6.039, 6.366], [8.344, 2.953, 5.564], [6.517, 0.675, 11.701], [5.352, 2.822, 10.071], [5.122, 6.993, 12.634], [0.892, 5.282, 7.237], [4.426, 1.811, 6.324], [4.299, 2.592, 7.747], [5.72, 2.302, 5.476], [7.422, 1.8, 24.159], [2.177, 8.736, 19.156], [2.169, 0.657, 24.578], [0.439, 6.166, 20.525], [3.921, 1.807, 24.158], [1.352, 1.858, 16.719], [5.834, 3.52, 19.348], [2.166, 5.91, 24.586], [0.418, 3.06, 22.58], [9.169, 8.35, 24.528], [7.469, 7.558, 18.837], [2.142, 4.838, 20.911], [3.915, 0.879, 20.362], [5.673, 0.657, 24.582], [3.897, 7.463, 18.912], [7.112, 10.34, 12.928], [9.079, 3.215, 17.023], [7.273, 0.819, 20.616], [9.128, 4.764, 20.946], [0.416, 5.586, 22.771], [3.916, 7.06, 24.156], [3.865, 6.115, 20.545], [9.169, 9.718, 23.049], [0.589, 0.923, 20.577], [7.443, 6.193, 20.547], [2.286, 1.996, 20.298], [9.1, 3.791, 18.965], [8.905, 6.187, 16.267], [9.166, 5.908, 24.589], [0.418, 1.803, 24.159], [5.67, 9.722, 23.053], [5.624, 9.996, 20.924], [5.668, 5.913, 24.585], [9.162, 8.865, 17.235], [7.354, 4.944, 18.948], [2.218, 10.036, 20.9], [7.421, 0.335, 22.761], [5.668, 3.099, 24.533], [9.17, 3.095, 24.541], [2.168, 9.724, 23.05], [2.165, 8.352, 24.522], [0.418, 8.312, 22.569], [7.419, 7.058, 24.158], [0.418, 0.339, 22.763], [9.168, 4.468, 23.066], [7.428, 3.058, 22.58], [5.665, 8.353, 24.528], [3.953, 10.024, 18.868], [3.919, 8.312, 22.57], [6.119, 3.372, 17.176], [9.182, 8.821, 19.276], [4.346, 2.164, 18.478], [5.746, 4.755, 20.997], [5.659, 8.688, 19.228], [9.164, 7.319, 20.706], [7.423, 8.307, 22.572], [3.918, 5.585, 22.773], [5.548, 1.991, 20.718], [3.922, 0.338, 22.766], [5.669, 4.473, 23.063], [2.17, 3.098, 24.533], [5.661, 8.516, 17.191], [9.176, 10.364, 20.929], [5.679, 7.224, 20.659], [0.417, 7.06, 24.155], [1.467, 4.459, 13.676], [7.48, 7.66, 16.595], [9.167, 0.652, 24.579], [10.353, 2.253, 19.316], [7.42, 5.584, 22.772], [2.166, 4.471, 23.062], [3.92, 3.06, 22.576], [4.171, 4.82, 19.006], [4.901, 1.264, 15.933], [2.128, 8.788, 17.109], [2.068, 3.583, 18.471], [3.999, 9.719, 16.102], [0.198, 5.024, 18.893], [2.368, 2.52, 12.314], [7.658, 2.399, 19.483], [2.162, 7.289, 20.651], [9.792, 0.868, 16.913], [0.424, 10.163, 19.014], [4.206, 6.005, 16.843], [1.942, 5.545, 16.88], [7.727, 4.383, 15.627], [0.501, 7.126, 16.49], [1.441, 3.212, 15.256], [7.413, 8.727, 14.944], [3.664, 3.627, 16.401], [0.404, 7.612, 18.918]]}, "structure_after_r2SCAN": {"cell_angstrom": [10.5, 10.5, 30.0], "elements": "O O O O O Si Si O Si Si Si Si O O O O O O Si O O O Si O Si Si O Si Si O O O O O O Si O O O O Si O O O O Si Si Si O O O Si Si Si O O O O O O O Si O O O Si O O Si Si O O Hf Hf O Hf Hf O Hf O O O O O Hf O O O O Hf O O Hf Hf Hf Hf Hf O Hf O O Hf Hf O O O O O O O O Hf O O Hf O Hf O O O O O Hf O O Hf O O O O O Hf O O O O Hf O Hf O O O Hf O O O O La La O Hg O O La O La O La La Hg O O O", "tags": "1110001010101101001111000100110001011100111010110101001111011100011100002121211222111211111221211111222121112222222222212111111221222111211212221111111111111111111", "positions_angstrom": [[7.398, 0.346, 10.348], [1.285, 7.837, 9.976], [9.18, 8.656, 12.947], [3.056, 2.138, 5.533], [9.836, 2.84, 7.826], [6.588, 8.017, 8.783], [9.172, 7.158, 12.376], [6.633, 6.939, 7.579], [2.779, 8.221, 9.538], [5.746, 5.693, 7.091], [5.5, 3.325, 11.557], [9.728, 3.36, 6.272], [9.878, 10.043, 10.663], [3.676, 9.086, 13.215], [7.892, 8.933, 8.628], [0.618, 1.429, 12.445], [4.562, 0.267, 6.701], [6.863, 2.815, 7.766], [6.316, 6.392, 11.634], [6.308, 5.717, 15.874], [6.504, 2.173, 12.171], [6.449, 7.262, 10.244], [1.737, 2.535, 6.367], [1.404, 1.349, 7.443], [3.181, 6.99, 6.946], [0.5, 6.428, 10.158], [0.522, 5.616, 8.775], [4.098, 9.515, 7.567], [8.166, 9.532, 13.927], [3.954, 7.251, 14.969], [2.936, 9.624, 8.719], [5.341, 8.984, 8.456], [10.031, 4.957, 6.397], [8.969, 0.114, 14.786], [1.696, 6.51, 6.545], [0.655, 0.507, 11.112], [3.761, 8.358, 10.799], [2.383, 6.794, 12.98], [3.284, 7.019, 8.581], [5.412, 4.876, 8.452], [3.628, 9.701, 11.696], [0.698, 1.595, 9.886], [6.206, 4.781, 11.438], [1.871, 3.975, 7.136], [4.126, 3.472, 12.361], [6.883, 3.196, 6.171], [1.225, 5.68, 12.832], [4.7, 2.148, 16.772], [3.531, 8.483, 6.444], [2.149, 10.271, 11.283], [0.426, 2.668, 5.411], [3.815, 7.422, 13.401], [5.512, 3.273, 8.566], [0.095, 1.511, 8.399], [9.587, 6.92, 10.803], [7.685, 6.543, 12.499], [1.156, 5.395, 11.23], [10.284, 6.345, 13.276], [6.562, 4.777, 6.042], [4.897, 0.188, 11.473], [7.335, 9.681, 18.987], [8.641, 10.138, 9.522], [9.449, 0.382, 8.301], [4.343, 6.039, 6.366], [8.344, 2.953, 5.564], [6.492, 0.591, 11.708], [5.332, 2.766, 10.05], [5.068, 6.857, 12.548], [0.892, 5.282, 7.237], [4.426, 1.811, 6.324], [4.299, 2.592, 7.747], [5.72, 2.302, 5.476], [7.376, 1.394, 24.065], [2.125, 8.33, 19.081], [2.123, 0.25, 24.485], [0.388, 5.76, 20.441], [3.876, 1.401, 24.065], [1.333, 1.542, 16.583], [5.802, 3.108, 19.259], [2.12, 5.504, 24.493], [0.373, 2.654, 22.486], [9.123, 7.944, 24.434], [7.427, 7.149, 18.733], [2.094, 4.425, 20.814], [3.879, 0.464, 20.263], [5.628, 0.25, 24.488], [3.853, 7.058, 18.829], [7.077, 10.208, 12.899], [9.054, 2.84, 16.956], [7.225, 0.41, 20.529], [9.088, 4.362, 20.855], [0.371, 5.179, 22.678], [3.871, 6.654, 24.063], [3.825, 5.707, 20.456], [9.124, 9.312, 22.956], [0.548, 0.508, 20.498], [7.4, 5.784, 20.451], [2.248, 1.566, 20.213], [9.066, 3.387, 18.905], [8.845, 5.861, 16.111], [9.121, 5.502, 24.496], [0.372, 1.397, 24.066], [5.625, 9.315, 22.96], [5.57, 9.582, 20.827], [5.623, 5.506, 24.492], [9.117, 8.492, 17.143], [7.324, 4.534, 18.852], [2.173, 9.618, 20.81], [7.376, -0.071, 22.668], [5.623, 2.692, 24.44], [9.124, 2.689, 24.448], [2.122, 9.318, 22.956], [2.12, 7.945, 24.428], [0.372, 7.905, 22.476], [7.374, 6.651, 24.065], [0.372, -0.068, 22.67], [9.123, 4.061, 22.973], [7.383, 2.652, 22.487], [5.619, 7.946, 24.434], [3.901, 9.609, 18.765], [3.874, 7.906, 22.476], [6.07, 2.99, 17.106], [9.127, 8.418, 19.189], [4.298, 1.75, 18.369], [5.717, 4.339, 20.902], [5.623, 8.276, 19.144], [9.11, 6.921, 20.621], [7.378, 7.901, 22.478], [3.872, 5.178, 22.68], [5.501, 1.578, 20.619], [3.877, -0.068, 22.672], [5.623, 4.066, 22.97], [2.125, 2.691, 24.44], [5.636, 8.158, 17.107], [9.132, 9.948, 20.836], [5.641, 6.812, 20.572], [0.371, 6.653, 24.062], [1.452, 4.369, 13.686], [7.432, 7.331, 16.461], [9.122, 0.245, 24.486], [10.32, 1.853, 19.247], [7.375, 5.178, 22.679], [2.12, 4.064, 22.969], [3.875, 2.654, 22.483], [4.134, 4.415, 18.924], [4.874, 0.91, 15.804], [2.041, 8.41, 17.038], [2.043, 3.182, 18.434], [3.934, 9.391, 16.11], [0.153, 4.634, 18.797], [2.396, 2.46, 12.32], [7.625, 1.993, 19.417], [2.117, 6.878, 20.567], [9.808, 0.517, 16.872], [0.381, 9.763, 18.928], [4.161, 5.624, 16.747], [1.908, 5.138, 16.782], [7.659, 3.989, 15.575], [0.441, 6.717, 16.441], [1.411, 3.037, 15.233], [7.374, 8.462, 14.837], [3.638, 3.253, 16.291], [0.35, 7.213, 18.854]]}, "run_times": ["melt and quench of 2 cells with the learned potential PET-MAD, 64 runs (163 atoms): 2,840 to 6,545 s each on 4 vCPUs (AMD EPYC, Intel Xeon).", "r²SCAN relaxation, 112 runs (163 atoms): 130 to 1,193 s each on 16 vCPUs (AMD EPYC, Intel Xeon).", "HSE06 single point, 4 runs (163 atoms): 837 to 1,008 s each on 16 vCPUs (Intel Xeon)."]}